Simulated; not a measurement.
{"formula": "EuTe", "space_group": "Pm-3m", "property": "optical response and colour of a metal", "method": {"name": "r²SCAN+rVV10", "program": "dft", "known_error": "In our tests on 21 metals, its reflectance near 633 nm missed the measured one by 4 percentage points in the median, but by 19 to 28 in copper, TiN and AuAl₂, and in an earlier test by 38 in VN."}, "notes": ["The spectrum is that of independent particles, without local fields or spin–orbit coupling. The free electrons' damping isn't calculated, but taken as 0.1 eV. The transitions between bands are smeared by 0.1 eV, and their lifetimes, which would smooth peaks and dips, are left out.", "A reflectance is a flat surface's at normal incidence, and the colour is that of its mirror reflection in daylight. They and ε are means over polarisations. The film is free-standing and has that mean ε, and the sunlight is AM1.5G. The sphere is far smaller than the wavelength, and a value for a range is a mean over photon energy.", "These are the figures of the magnetic order that is given, and can change much with that order. The plasma energy and colour can be far off if the moments are false. r²SCAN+rVV10 misplaces the f levels of Eu, so the transitions from or to them are unreliable.", "The remaining notes are on the crystal's structure and ground state.", "A real form can lie above another if it is made at high pressure or temperature. DFT can also misrank two forms, as r²SCAN puts rutile above anatase, and hcp Co above bcc.", "r²SCAN can make the volume of a compound of divalent Eu 5% too small."], "caution": "Some of these results are doubtful; see the notes after them.", "structure": {"cell": {"a": 3.968}, "sites": [["Eu", "1a", 0, 0, 0], ["Te", "1b", 0.5, 0.5, 0.5]], "relaxed_in": "r²SCAN+rVV10", "starting_structure": "a calculated one from the Materials Project"}, "values": {"unscreened_plasma_energy_of_free_electrons_eV": null, "lowest_plasmon_eV": null, "interband_onset_eV": null, "reflectance_percent": {"450 nm": 28, "550 nm": 30, "633 nm": 27, "650 nm": 27}, "permittivity_at_633_nm": {"ε1": 9.4, "ε2": 3.1}, "interband_ε2": {"0.5 eV": 10, "0.75 eV": 6.5, "1 eV": 5.4, "1.25 eV": 3.3, "1.5 eV": 1.8, "2 eV": 3.3, "3 eV": 4.4, "5 eV": 12}, "colour_CIELAB": {"L*": 61, "a*": -5, "b*": 3, "C*": 6}, "sunlight_absorbed_by_an_opaque_piece_percent": 74, "daylight_through_a_10_nm_film_percent": 55, "absorption_of_a_small_sphere_in_water_um2_per_um3": {"400 to 700 nm": 8.2, "700 to 1350 nm": 4.5}, "mean_interband_ε2_from_800_to_2500_nm": 5.1}, "ground_state": {"method": "r²SCAN+rVV10", "program": "dft", "energy_above_hull_meV_per_atom": 254, "magnetic_order": "ferromagnetic"}, "notes_on_the_results": {"notes": ["In this method it is a semimetal, whose few free carriers depend on how the Fermi level is smeared. Their plasma energy comes out about 1.3 eV, which is too rough to count as a value, and the plasmon gets none either.", "Up to 8 eV, the mean ε₂ of the transitions between bands has local peaks of 6.5 at 2.6 eV and 14 at 4.7 eV. It is already over 1 at 0.3 eV, the lowest energy that is looked at, so no onset is given.", "Between 0.5 and 5 eV, a small sphere of it in water absorbs with its most prominent peak at 2.80 eV, where its cross-section for each volume is 13 μm² per μm³ and ε is 6.3 + 5.6i. By 5 eV that cross-section has risen further, to 38. The sphere's plasmon needs ε₁ near −3.5 and a small ε₂.", "The remaining notes are on the crystal's structure and ground state.", "The crystal lies 254 meV per atom above another structure of this formula, a measured one (COD 1010578) in space group Fm-3m.", "r²SCAN puts europium's filled 4f states too high, which often closes a gap, and then makes its magnetic order unreliable. In that functional the crystal's electrons nearly fill whole bands, so the real one may well be a semiconductor.", "Spin–orbit coupling takes the ground state's density of states at the Fermi level from 0.23 to 0.52 per eV per atom. So large a change may come from a sharp peak, and is then unreliable.", "r²SCAN+rVV10 can choose the wrong magnetic order in a metal."]}, "run_times": {"this_property": ["r²SCAN+rVV10 single point with independent-particle optics (2 atoms, 3,456 k-points, 52 bands, k·p interpolation between the k-points, spin-polarised): 60 s on 4 vCPUs (Intel Xeon)."]}}